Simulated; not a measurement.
{"formula": "EuPtGe3", "space_group": "I4mm", "property": "Bader charges", "method": {"name": "r²SCAN, with Bader's analysis of the density", "program": "our DFT code", "known_error": "In our tests on over 100 crystals, our DFT code's and VASP's mean charges of an element differed by 0.01 e in the median, and by about 0.3 e at most, in perchlorates, where our DFT code's match a calculation with all the electrons."}, "notes": ["Sites are numbered by element in the order of the structure's list, and are given only where an element's atoms differ by 0.05 e or more.", "A Bader charge is not an oxidation state: in a salt it's usually smaller, and in an alloy it also counts how the atoms share the space.", "Our own script averages the atoms' charges, and gives any maximum of the density on a bond between two like atoms of a non-metal or metalloid to those atoms.", "Electrons between the atoms, as in an electride, count as an atom's unless the density has a maximum there.", "The values leave out spin–orbit coupling.", "The remaining notes are on the crystal's structure and ground state.", "r²SCAN puts Eu's filled 4f levels too high, which narrows the gap of a compound of divalent Eu or closes it, and its volume can be 5% too small.", "r²SCAN can choose the wrong magnetic order in a metal."], "values": {"mean_charges_e": {"Eu": 1.4, "Pt": -1.21, "Ge": -0.06}, "charges_of_unlike_sites_e": {"Ge1": -0.27, "Ge2": 0.04}, "mean_basin_volumes_Å3": {"Eu": 19.7, "Pt": 24.2, "Ge": 18.9}}, "structure": {"cell": {"a": 4.479, "c": 10.023}, "sites": [["Eu", "2a", 0, 0, 0], ["Pt", "2a", 0, 0, 0.3499], ["Ge", "2a", 0, 0, 0.594], ["Ge", "4b", 0, 0.5, 0.2408]], "relaxed_in": "r²SCAN", "starting_structure": "a measured one from the Crystallography Open Database"}, "ground_state": {"method": "r²SCAN", "program": "our DFT code", "energy_above_hull_meV_per_atom": 0, "magnetic_order": "antiferromagnetic"}, "run_times": {"this_property": ["Our DFT code, r²SCAN single point with Bader charges (10 atoms, 432 k-points, spin-polarised): 53 s on 16 vCPUs (AMD EPYC)."]}}